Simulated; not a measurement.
{"formula": "Zn3BeSe4", "space_group": "I-42m", "property": "point defect", "of": {"defect": "interstitial Zn"}, "method": {"name": "r²SCAN supercell at one k-point, searched from several starting structures in PBEsol, corrected for its size, and set against HSE06's band edges", "program": "VASP 6.6.1, with our DFT code for the band edges and the permittivity, and pydefect 0.10.1 for the correction"}, "notes": ["Charges from +2 to −4 were calculated, in a supercell of 48 atoms whose images lie 10.4 Å apart. There, at one mean-value k-point, away from Γ, VASP relaxed 18 defect structures with PBEsol, and then, with r²SCAN, the best at each charge that the defect held. A relaxation stops, often at its first step in the second functional, once it is predicted to gain under 4 meV more in the first or 8 meV in the second, and that gain is counted. One that runs out of steps may have up to 50 meV left. The size correction (after Kumagai and Oba) uses a static permittivity of 9.0 to 9.1 by axis.", "The remaining notes are on the crystal's structure and ground state.", "The gap in r²SCAN is typically 20 to 30% too narrow, by our tests."], "caution": "Some of these results are doubtful; see the notes after them.", "values": {"host_band_gap_eV": 2.98, "stable_charges": [2, 1, 0], "transition_levels": [{"charges": "+2/+1", "above_valence_band_eV": null, "below_conduction_band_eV": null}, {"charges": "+1/0", "above_valence_band_eV": 2.07, "below_conduction_band_eV": 0.91}], "formation_energy_with_fermi_level_at_valence_band_top_eV": {"+2": -0.55, "+1": null, "0": null, "-1": null, "-2": 9.73, "-3": 13.14}, "formation_energy_with_fermi_level_in_mid_gap_eV": 2.43, "growth_for_these_energies": {"favours_the_defect": "most", "chemical_potentials_from_elements_at_0_K_eV": {"Zn": 0.0}, "in_equilibrium_with": ["the phases into which the crystal would decompose, in its place", "elemental Zn"]}, "opposite_growth": {"chemical_potentials_from_elements_at_0_K_eV": {"Zn": -1.7}, "in_equilibrium_with": ["the phases into which the crystal would decompose, in its place", "elemental Se", "solid ZnSe from the Materials Project"], "adds_to_formation_energy_eV": 1.7}, "unpaired_electrons": {"+2": 0, "+1": null, "0": null}}, "structure": {"cell": {"a": 5.542, "c": 11.049}, "sites": [["Zn", "2a", 0, 0, 0], ["Zn", "4d", 0, 0.5, 0.25], ["Be", "2b", 0, 0, 0.5], ["Se", "8i", 0.2342, 0.2342, 0.3815]], "relaxed_in": "r²SCAN", "starting_structure": "a calculated one from the Alexandria database"}, "ground_state": {"method": "r²SCAN", "program": "our DFT code", "energy_above_hull_meV_per_atom": 10, "magnetic_order": "none"}, "notes_on_the_results": {"notes": ["Aligned by the mean electrostatic potential, HSE06's valence-band top lies 0.33 eV below r²SCAN's, and its conduction-band bottom 0.18 eV above r²SCAN's, whose gap is 2.47 eV with the supercell's settings. Unless it is said below, a deep level stays put while those edges move, so its depth changes by that edge's shift.", "It isn't known whether the defect can turn negative.", "At a charge of +2, it has 4 Se at 2.42 Å, 2 Be at 2.86 Å and 4 Zn at 2.92 Å. At a charge of +1, with one unpaired electron and 34% of the atoms' spin on one Zn, it has 4 Se at 2.53 to 2.60 Å, 5 Zn at 2.62 to 2.87 Å and 1 Be at 3.01 Å. At a charge of 0, it has 5 Zn at 2.44 to 2.80 Å and 4 Se at 2.60 to 2.78 Å.", "At a charge of −2 it or the atoms near it can rearrange, but the best such structure that was found misses being stable by 0.24 eV where it comes nearest: it has 3 Zn at 2.41 to 2.69 Å and 2 Se at 2.54 to 2.69 Å, and one Zn atom has moved 1.5 Å away from it.", "These energies put the crystal 10 meV per atom above its competing phases of other formulas, which is within the functional's error, so it is taken as level with them, which narrows the chemical potentials' range or fixes them.", "At charges of −2, −3 and −4, besides the usual starting structures, one of the structures began with this Zn in the void that it takes at a charge of 0, and two in other voids that were used for the positive charges. No such starting structure gave a lower state that holds its charge.", "With the Fermi level near enough to the valence-band top its energy is below zero, so it would form until it had pushed the Fermi level back.", "The charge +1 is stable by only 0.03 eV, which is within this method's error, so it may not be stable at all. Each charge's spin was chosen at a k-point that splits degenerate levels, and in PBEsol unless another came close there, so a higher one may be the true one. Only its likeliest places were calculated, so a lower one may have been missed. Only the nearest neighbours are listed, so longer bonds may be left out. HSE06 often makes so wide a gap too narrow, by a few tenths of an eV or, in the widest, by over 2 eV, so levels may lie further from one edge or both than is given, and one just inside the true gap may be missed. The edges' error also passes into the formation energies of charged states, and of those with a shallow or localised carrier.", "At some charges this Zn may be lower in a void between cations, since the search didn't start it in every void. So the values that this is likeliest to change aren't given, and the others are for the structures that were found."], "on_the_method": {"known_error": "This sort of defect wasn't checked systematically, but donors' levels deeper than 0.1 eV were 0.4 eV from measured ones on average, and anion vacancies' 0.6 eV; formation energies were 0.5 eV off for Schottky and Frenkel pairs, nearly all in halides, and a like calculation of neutral oxygen vacancies was 0.8 eV off."}}, "run_times": {"this_property": ["Our DFT code, r²SCAN single point (8 atoms, 75 k-points): 7 s on 4 vCPUs (AMD EPYC).", "Our DFT code, HSE06 single point (8 atoms, 75 k-points): 23 s on 16 vCPUs (AMD EPYC).", "Our DFT code, r²SCAN single point with band energies (8 atoms, 147 k-points, bands at 4 k-points): 8 s on 4 vCPUs (AMD EPYC).", "Our DFT code, r²SCAN DFPT Γ-point phonons, permittivity and Born charges with their ground state (8 atoms, 5×5×5 k-mesh, further k-points of its own for the field's response): 26 s on 16 vCPUs (AMD EPYC).", "pydefect, finite-size charge corrections, 24 runs: 1 to 4 s each on 4 vCPUs (AMD EPYC), summing to 52 s.", "Its runs, timed or not, include those on the perfect crystal, and any on an element, but not those behind its hull of competing phases."]}}